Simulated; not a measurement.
{"formula": "YPt2In", "space_group": "P6_3/mmc", "property": "relaxed structure and formation energy", "method": {"name": "r²SCAN", "program": "our DFT code", "known_error": "On alloys and other crystals with few anions or none in our tests, it missed measured formation enthalpies by 0.05 eV per atom and volumes by 1.5% on average."}, "notes": ["A learned potential took the relaxation's first steps, and DFT finished it. No distortion of lower symmetry was looked for, except any that an order of spins or orbitals brings, so the crystal may be unstable against one.", "The values with spin–orbit coupling rest on a further run, with no atom moved. All the others leave it out. In our tests on six compounds, our DFT code and VASP differed by 0.01 eV per atom on average in the coupling's effect on the formation energy.", "The hull is built from a list of measured and predicted phases of these elements, in the same method. Most of those were relaxed by a learned potential and then loosely by DFT, which in a few left the potential's cell as it was.", "In our tests the cohesive energies of 22 transition metals missed by 0.4 eV per atom on average, and a compound carries its elements' errors in proportion.", "The states at the Fermi level are averaged over about 0.1 eV.", "The formation energy is relative to hcp Y (ferromagnetic in r²SCAN, unlike the real metal; the moments lower it by about 40 meV per atom), fcc Pt and tetragonal In."], "values": {"formation_energy_eV_per_atom": -1.073, "energy_above_hull_meV_per_atom": 0, "cohesive_energy_eV_per_atom": 5.54, "band_gap_eV": 0.0, "states_at_fermi_level_per_eV_per_atom": 0.56, "unenhanced_sommerfeld_coefficient_mJ_per_K2_per_mol_of_atoms": 1.32, "density_g_per_cm3": 12.22, "volume_Å3_per_atom": 20.18, "magnetic_order": "none", "formation_energy_with_spin_orbit_eV_per_atom": -1.039, "band_gap_with_spin_orbit_eV": 0.0, "states_at_fermi_level_with_spin_orbit_per_eV_per_atom": 0.56, "dimensions_of_bonding": 3, "is_polar": false, "nearest_neighbours_Å": {"Pt–In": 2.75, "Y–Pt": 2.99}, "neighbours": {"Y": "8 Pt (6 at 2.99 and 2 at 3.07 Å) and 6 In at 3.46 Å", "Pt": "3 In at 2.75 Å, 4 Pt (1 at 2.87 and 3 at 3.10 Å) and 4 Y (3 at 2.99 and 1 at 3.07 Å)", "In": "6 Pt at 2.75 Å and 6 Y at 3.46 Å"}, "lowest_mixture_of_other_formulas": [{"formula": "YPt2", "space_group": "Cmcm", "share_of_atoms": 0.375, "formation_energy_eV_per_atom": -1.216, "structure_is_from": "our own calculations"}, {"formula": "YPt4In4", "space_group": "P6_3/mmc", "share_of_atoms": 0.375, "formation_energy_eV_per_atom": -0.824, "structure_is_by_analogy": true}, {"formula": "YPtIn", "space_group": "P-62m", "share_of_atoms": 0.25, "formation_energy_eV_per_atom": -1.126, "structure_is_from": "the Materials Project"}], "energy_above_that_mixture_meV_per_atom": -26}, "structure": {"cell": {"a": 4.548, "c": 9.013}, "sites": [["Y", "2c", "1/3", "2/3", 0.25], ["Pt", "4f", "1/3", "2/3", 0.591], ["In", "2a", 0, 0, 0]], "relaxed_in": "r²SCAN", "before_relaxation": {"source": "a calculated one from the Materials Project", "space_group": "P6_3/mmc", "cell": {"a": 4.553, "c": 9.017}, "sites": [["Y", "2c", "1/3", "2/3", 0.25], ["Pt", "4f", "1/3", "2/3", 0.591], ["In", "2a", 0, 0, 0]]}}, "notes_on_the_results": {"notes": ["The YPt₂ in the mixture lies 45 meV per atom below a measured form, which is in space group Fd-3m (COD 2310882).", "Learned potentials relaxed some other structures of this formula and put them higher, and DFT didn't calculate them. The nearest is in space group Fm-3m, and is estimated to lie about 80 meV per atom higher.", "The relaxed crystal is itself among the listed phases, one from the Materials Project, and the Materials Project or the COD lists a sample in its space group.", "No lower state came from starting with parallel or opposed spins."]}, "run_times": {"relaxation_and_ground_state": ["Our DFT code, r²SCAN single point, 7 runs (8 atoms): from 5 s (256 k-points, light settings) to 37 s (256 k-points, spin-polarised, light settings) on 4 vCPUs (AMD EPYC), summing to 1.8 min.", "Our DFT code, r²SCAN single point, 3 runs (16 atoms, 128 k-points, spin-polarised, light settings): 14 to 25 s each on 16 vCPUs (AMD EPYC), summing to 59 s.", "Our DFT code, r²SCAN relaxation (8 atoms, 256 k-points, 4 steps): 16 s on 4 vCPUs (AMD EPYC).", "Our DFT code, r²SCAN single point with band energies (8 atoms, 405 k-points, bands at 147 k-points): 14 s on 4 vCPUs (AMD EPYC).", "Our DFT code, r²SCAN single point with density of states (8 atoms, 196 k-points, 1,568-point k-mesh for the density of states): 9 s on 4 vCPUs (AMD EPYC).", "Our DFT code, r²SCAN+SOC single point with density of states (8 atoms, 196 k-points, 1,568-point k-mesh for the density of states): 35 s on 16 vCPUs (AMD EPYC).", "Together these used 35 vCPU-minutes."]}}